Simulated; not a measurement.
{"series": "Exchange of Br in ZnBr2 with a co-reactant, in the gas", "what_changes": "the co-reactant", "about": "These values are gathered from the members' own records, and the series may have further members that aren't given here. A pair of members is compared in the methods that have both. The methods disagree on it if two put it in opposite orders, each by more than any stated margin, and it's otherwise too close to tell if one is within that margin. Signs are counted likewise. A percentage is null where the mean size is within the margin. Agreement between methods doesn't show that they're right.", "quantities": [{"quantity": "the reaction's enthalpy at 298 K, in kJ/mol", "methods_and_checks": ["Single points, in Gaussian bases, on PBE0-D3(BJ) structures, with shared vibrational and spin–orbit terms. CCSD(T) is in a triple-zeta basis, with MP2's correction to quadruple zeta. A member may never have been made. The check that follows covers only the members that are marked as within it. On 30 measured exchange enthalpies (nearly all the mean, per ligand, of replacing all of a centre's halides, methyls or hydrides with HF or water), ωB97M-V is off by a mean of 5 kJ/mol (11%), and passes the marks that were set beforehand."], "members": [{"member": "HF, which leaves F on the centre and gives H–Br", "ωB97M-V": 73.2, "PBE0-D3(BJ)": 79.8, "r²SCAN-D4": 70.3, "ωB97M(2)": 76.4, "CCSD(T)": 76.8}, {"member": "NH3, which leaves NH2 on the centre and gives H–Br", "ωB97M-V": 118.8, "PBE0-D3(BJ)": 122.1, "r²SCAN-D4": 117.6, "ωB97M(2)": 119.6, "CCSD(T)": 114.2}, {"member": "H2O, which leaves OH on the centre and gives H–Br", "ωB97M-V": 102.0, "PBE0-D3(BJ)": 106.7, "r²SCAN-D4": 98.5, "ωB97M(2)": 102.2, "CCSD(T)": 99.8}, {"member": "H2S, which leaves SH on the centre and gives H–Br", "ωB97M-V": 46.4, "PBE0-D3(BJ)": 45.0, "r²SCAN-D4": 43.8, "ωB97M(2)": 49.2, "CCSD(T)": 45.9}], "agreement": {"margin": 4.0, "all methods": {"on_each_member's_sign": {"agree": 4, "disagree": 0}, "on_each_pair's_order": {"agree": 6, "disagree": 0}}, "PBE0-D3(BJ) against ωB97M-V": {"on_each_member's_sign": {"agree": 4, "disagree": 0}, "on_each_pair's_order": {"agree": 6, "disagree": 0}, "mean_difference": 3.3, "mean_absolute_difference_as_percent_of_the_mean_size": 4.7, "mean_absolute_difference_in_changes_between_members_as_percent_of_their_mean_size": 10.3}, "r²SCAN-D4 against ωB97M-V": {"on_each_member's_sign": {"agree": 4, "disagree": 0}, "on_each_pair's_order": {"agree": 6, "disagree": 0}, "mean_difference": -2.55, "mean_absolute_difference_as_percent_of_the_mean_size": 3.0, "mean_absolute_difference_in_changes_between_members_as_percent_of_their_mean_size": 2.9}, "ωB97M(2) against ωB97M-V": {"on_each_member's_sign": {"agree": 4, "disagree": 0}, "on_each_pair's_order": {"agree": 6, "disagree": 0}, "mean_difference": 1.75, "mean_absolute_difference_as_percent_of_the_mean_size": 2.1, "mean_absolute_difference_in_changes_between_members_as_percent_of_their_mean_size": 4.5}, "CCSD(T) against ωB97M-V": {"on_each_member's_sign": {"agree": 4, "disagree": 0}, "on_each_pair's_order": {"agree": 6, "disagree": 0}, "mean_difference": -0.925, "mean_absolute_difference_as_percent_of_the_mean_size": 3.2, "mean_absolute_difference_in_changes_between_members_as_percent_of_their_mean_size": 10.7}}}, {"quantity": "the saddle point's enthalpy over the separate reactants at 298 K, in kJ/mol", "methods_and_checks": ["Single points, in Gaussian bases, on PBE0-D3(BJ) structures, with shared vibrational and spin–orbit terms. CCSD(T) is in a triple-zeta basis, with MP2's correction to quadruple zeta. A member may never have been made. The check that follows covers only the members that are marked as within it. A check on 9 measured activation energies (of β-hydride elimination from alkyls of B, Al and Ga, and of the decay of SiH4, Si2H6 and GeH4) missed its marks, as only 5 gave a saddle in PBE0. With ωB97M-V added for such saddles, 9 of the same cases give one, and ωB97M-V is off by a mean of 10 kJ/mol (6.3%), and most on Si2H6, whose saddle lies under its products. Its changes between like molecules are 83% off, and too few are clear for a verdict. Any complex of the two reactants isn't calculated here. Where a Lewis acid meets a base such as NH3 or H2O, the barrier from their complex can be higher by 100 kJ/mol or more."], "members": [{"member": "HF, which leaves F on the centre and gives H–Br", "note": "In enthalpy the saddle lies below the separate products, so parting those takes more than this barrier.", "ωB97M-V": 47.2, "PBE0-D3(BJ)": 48.1, "r²SCAN-D4": 34.9, "ωB97M(2)": 50.9, "CCSD(T)": 48.6}, {"member": "H2O, which leaves OH on the centre and gives H–Br", "note": "PBE0-D3(BJ) gave no saddle here that could be followed down to both sides, so for this barrier the structures and vibrations of the saddle and the reactants are ωB97M-V's. In enthalpy the saddle lies below the separate products, so parting those takes more than this barrier.", "ωB97M-V": 73.2, "PBE0-D3(BJ)": 70.5, "r²SCAN-D4": 60.3, "ωB97M(2)": 74.1, "CCSD(T)": 68.7}, {"member": "H2S, which leaves SH on the centre and gives H–Br", "note": "In enthalpy the saddle lies below the separate products, so parting those takes more than this barrier.", "ωB97M-V": 45.1, "PBE0-D3(BJ)": 26.2, "r²SCAN-D4": 22.0, "ωB97M(2)": 48.3, "CCSD(T)": 41.5}], "agreement": {"margin": 4.0, "all methods": {"on_each_member's_sign": {"agree": 3, "disagree": 0}, "on_each_pair's_order": {"agree": 2, "disagree": 0, "too_close_to_tell": 1}}, "PBE0-D3(BJ) against ωB97M-V": {"on_each_member's_sign": {"agree": 3, "disagree": 0}, "on_each_pair's_order": {"agree": 2, "disagree": 0, "too_close_to_tell": 1}, "mean_difference": -6.9, "mean_absolute_difference_as_percent_of_the_mean_size": 13.6, "mean_absolute_difference_in_changes_between_members_as_percent_of_their_mean_size": 70.5}, "r²SCAN-D4 against ωB97M-V": {"on_each_member's_sign": {"agree": 3, "disagree": 0}, "on_each_pair's_order": {"agree": 2, "disagree": 0, "too_close_to_tell": 1}, "mean_difference": -16.1, "mean_absolute_difference_as_percent_of_the_mean_size": 29.2, "mean_absolute_difference_in_changes_between_members_as_percent_of_their_mean_size": 38.4}, "ωB97M(2) against ωB97M-V": {"on_each_member's_sign": {"agree": 3, "disagree": 0}, "on_each_pair's_order": {"agree": 2, "disagree": 0, "too_close_to_tell": 1}, "mean_difference": 2.6, "mean_absolute_difference_as_percent_of_the_mean_size": 4.7, "mean_absolute_difference_in_changes_between_members_as_percent_of_their_mean_size": 10.0}, "CCSD(T) against ωB97M-V": {"on_each_member's_sign": {"agree": 3, "disagree": 0}, "on_each_pair's_order": {"agree": 2, "disagree": 0, "too_close_to_tell": 1}, "mean_difference": -2.23, "mean_absolute_difference_as_percent_of_the_mean_size": 5.7, "mean_absolute_difference_in_changes_between_members_as_percent_of_their_mean_size": 21.0}}}]}